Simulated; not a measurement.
{"formula": "V2N", "space_group": "Pbcn", "property": "plasma frequency and Fermi velocity", "method": {"name": "r²SCAN", "program": "The DFT code and BoltzTraP2 26.3.1", "known_error": "In our tests on 28 metals, its plasma frequencies missed the measured ones by 13% in the median and were mostly too high, most of all in the magnets Fe and FeSn, at 1.7 and 2.6 times the measured."}, "notes": ["BoltzTraP2 interpolated the bands from 720 irreducible k-points. The sums over the Fermi surface are at 300 K, without spin–orbit coupling. The plasma frequency is Drude's, unscreened. All electrons are taken to have one mean free path λ, which isn't calculated. Correlations that make electrons heavier are left out."], "structure": {"cell": {"a": 4.489, "b": 5.681, "c": 4.855}, "sites": [["V", "8d", 0.2441, 0.1212, 0.0811], ["N", "4c", 0, 0.3753, 0.25]], "relaxed_in": "r²SCAN", "starting_structure": "a calculated one from the Alexandria database"}, "values": {"plasma_frequency_eV": 3.58, "rms_fermi_velocity_1e5_m_per_s": 2.85, "resistivity_times_mean_free_path_1e-16_ohm_m2": 11.4, "lowest_plasma_frequency_eV": 2.91, "highest_plasma_frequency_eV": 4.33, "resistivity_times_mean_free_path_along_best_axis_1e-16_ohm_m2": 8.24, "resistivity_times_mean_free_path_along_worst_axis_1e-16_ohm_m2": 15.8}, "ground_state": {"method": "r²SCAN", "program": "dft", "energy_above_hull_meV_per_atom": 0, "magnetic_order": "none"}, "notes_on_the_results": {"notes": ["The plasma frequency is 4.33 eV along a, 3.35 along c and 2.91 along b, with a root mean square of 3.58.", "The resistivity times λ is 8.24 × 10⁻¹⁶ Ω m² along a, 12.8 along c and 15.8 along b, with a harmonic mean of 11.4."]}, "run_times": {"this_property": ["r²SCAN single point with band energies, 5 runs (12 atoms, 360 k-points): from 7 s (bands at 112 k-points) to 16 s (bands at 720 k-points) on 16 vCPUs (AMD EPYC), summing to 58 s.", "BoltzTraP2, band interpolation and Boltzmann transport, 3 runs (12 atoms, 8 bands): from 4 s (112 irreducible k-points) to 5 s (720 irreducible k-points) on 4 vCPUs, summing to 13 s.", "Together these used 16 vCPU-minutes."]}}